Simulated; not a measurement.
{"formula": "La2Ni2O5", "space_group": "C2/c", "property": "refractive index and optical absorption", "method": {"name": "r²SCAN+U by independent particles, moved to HSE06's gap, without excitons, local fields, phonons or spin–orbit coupling", "program": "dft", "known_error": "We have no test on magnets, and in our tests on 54 other crystals with direct gaps over 1.2 eV, it missed the refractive index measured below the gap by 3% on average."}, "notes": ["In a magnet one shift for all transitions is crude, and those within an ion's own shell, which colour many such crystals, are missing. r²SCAN+U misplaces the f levels of La, so the transitions from or to them are unreliable.", "The onsets share the error of HSE06's gap. In our tests on 44 magnetic insulators of 3d metals, HSE06 missed the measured gap, mostly an edge of absorption, by 0.7 eV on average, and was usually too wide.", "The remaining notes are on the crystal's structure and ground state.", "In our tests on oxides of divalent Mn or Ni, the gap in r²SCAN with a U was mostly too narrow, by up to 1.8 eV.", "r²SCAN+U can choose the wrong magnetic order, or give one to a crystal that really has none."], "caution": "The crystal's structure or ground state is in some doubt; see the notes after the results.", "structure": {"cell": {"a": 7.843, "b": 7.814, "c": 7.506, "beta": 94.43}, "sites": [["La", "8f", 0.2484, 0.2382, 0.2493], ["Ni", "4a", 0, 0, 0], ["Ni", "4b", 0, 0.5, 0], ["O", "4e", 0, 0.5581, 0.25], ["O", "8f", 0.0314, 0.2327, 0.456], ["O", "8f", 0.2318, 0.0361, 0.9754]], "relaxed_in": "r²SCAN+U (U = 2.4 eV on Ni)", "starting_structure": "a calculated one from the Materials Project"}, "values": {"refractive_index_at_long_wavelengths": 2.27, "electronic_permittivity": 5.16, "refractive_index_at_589_nm": 2.38, "refractive_index_at_589_nm_by_polarisation": {"nearly perpendicular to the ab plane": 2.32, "along b": 2.38, "at 7° from a": 2.43}, "birefringence_at_long_wavelengths": 0.077, "birefringence_at_589_nm": 0.109, "abbe_number": 14, "onset_of_direct_absorption_at_1_per_μm_eV": 3.3, "onset_above_band_gap_eV": 0.09, "onset_of_direct_absorption_at_10_per_μm_eV": 3.4, "direct_absorption_at_589_nm_per_μm": 0, "efficiency_of_an_ideal_solar_cell_0.5_μm_thick_by_direct_absorption_percent": 2.2}, "ground_state": {"method": "r²SCAN+U", "program": "dft", "energy_above_hull_meV_per_atom": 92, "magnetic_order": "antiferromagnetic"}, "notes_on_the_results": {"notes": ["Every transition is moved up by 0.84 eV, which makes the least direct gap 3.28 eV, as in HSE06. The band gap in HSE06 is 3.21 eV, and without phonons nothing is absorbed between the two.", "The transition across r²SCAN+U's least direct gap, at Γ, is forbidden or nearly so: its Kane energy 2|p|²/m is under 0.01 eV. No transition at that point up to 3.0 eV higher has a mean Kane energy of 1 eV.", "Some polarisation reaches 1 per μm at 3.29 eV, and at 3.37 eV all of them do, a spread of 0.08 eV.", "Up to 10 eV, the mean ε₂, smoothed, has peaks of 2.6 at 3.6 eV and 4.5 at 4.4 eV.", "The remaining notes are on the crystal's structure and ground state.", "Another structure of this formula, one from the Materials Project in space group Ima2, lies 15 meV per atom below the crystal."]}, "run_times": {"this_property": ["HSE06 single point (18 atoms, 32 k-points, spin-polarised): 4.4 min on 16 vCPUs (AMD EPYC).", "r²SCAN+U single point with independent-particle optics, 2 runs (18 atoms, 192 k-points, spin-polarised): 1.9 min (1 k-point for the optics, 94 empty bands) and 44 min (120 empty bands) on 16 vCPUs (AMD EPYC).", "Together these used 13 vCPU-hours."]}}